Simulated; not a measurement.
{"material": "amorphous Si₀.₈Sm₀.₂O₁.₉ on GaN", "family": "amorphous insulators on GaN and silicon carbide", "design": {"channel": "GaN", "host": "Si", "guest": "Sm", "share": 0.2, "nitrogen": 0}, "what": "one cell of amorphous Si₀.₈Sm₀.₂O₁.₉", "formula": "Sm8O76Si32", "method": "Quenched from the melt with the learned potential PET-MAD, which also gave the vibrations, and relaxed with its cell in r²SCAN (our DFT code). The gap with vibrations is from one snapshot, so its difference from the gap at rest is noisy. A gap is at Γ. It passes over one filled level for every 20 anions, and up to as many empty ones that are spread over fewer than ten atoms. The optical permittivity is from r²SCAN in VASP.", "check_against_measurements": {"summary": "Barriers for holes were compared with 18 photoemission values from three groups, mostly of simple oxides on GaN. A change of insulator within one group's values was 0.63 eV off, against 1.03 eV for predicting no change, but among the metal oxides alone it was hardly better than predicting no change. Barriers for electrons failed the same check (1.6 eV off, no better than no change), and oxynitrides, the interface's own dipole and the other properties are unchecked.", "properties": {"barrier for holes": {"bar": "missed, with an error in a change of 0.63 eV, where 0.5 was allowed and predicting no change gives 1.03", "least_change_taken_as_resolved": "0.65 eV"}}, "failed": {"barrier for electrons": "an error in a change of 1.63 eV, against a bar of 0.50 and 1.60 for predicting no change"}}, "known_limit": "Against 12 measured cases on GaN and SiC, ten of this method's conduction edges were within about 0.8 eV, as often high as low. MgO's was about 3 eV too low, and that of an oxide of Al and Ti 1.5 eV too high. So a change in the barrier for electrons between insulators was no better than predicting none. Where our DFT code holds a lanthanide's 4f shell in the core, it uses pslibrary's PAW files with an added f projector. That projector was set by agreement with VASP, so a repeat in VASP isn't wholly independent.", "caveats": ["The learned potential treated Sm as Y. DFT has Sm with its 4f shell in the core, so the edges leave out any 4f levels.", "By our own rule, a cell is partly crystallised if its cations' strongest Bragg peak is over half a perfect crystal's. Glassy ones have 0.15 to 0.4 of it, and some lie between.", "The hybrid's gaps of these glasses can miss those of real films by about 2 eV either way. Silica's is 9.9 eV against a measured 8.9 (Afanas'ev and Stesmans, 2000), and MgO's barriers on GaN are 2.3 eV for holes and 0.1 for electrons, against a measured 1.2 and 2.8 (Supardan and colleagues, 2019)."], "quench_ps": 13.8, "partly_crystallised": false, "density_g_cm3": 3.029, "optical_permittivity_zz": 2.347, "gap_ev": {"r2scan": 5.287, "hse06": 6.337, "dielectric_dependent_pbe0": 8.817, "dielectric_dependent_pbe0_with_vibrations": 8.455}, "cations": {"Si": {"anions_around": 4.0, "median_bond_angstrom": 1.625}, "Sm": {"anions_around": 5.75, "median_bond_angstrom": 2.361}}, "largest_force_left_ev_angstrom": 0.039, "structure_from_learned_potential": {"lattice_angstrom": [[12.141, 0.0, 0.0], [0.0, 12.141, 0.0], [0.0, 0.0, 12.141]], "sites_fractional": [["O", 0.6108, 0.6852, 0.3833], ["O", 0.3348, 0.7916, 0.515], ["O", 0.066, 0.4946, 0.5817], ["O", 0.8595, 0.3628, 0.6701], ["Si", 0.2969, 0.9865, 0.8903], ["Si", 0.7103, 0.9556, 0.2799], ["Si", 0.1636, 0.4163, 0.6275], ["Si", 0.1589, 0.4143, 0.2848], ["O", 0.3475, 0.2644, 0.0765], ["O", 0.2295, 0.6213, 0.4473], ["O", 0.2194, 0.6761, 0.6624], ["Si", 0.4717, 0.0202, 0.2909], ["O", 0.7426, 0.947, 0.7797], ["O", 0.9157, 0.4739, 0.1341], ["Si", 0.2558, 0.2759, 0.4544], ["Sm", 0.8504, 0.8441, 0.6766], ["Si", 0.8464, 0.2401, 0.6135], ["O", 0.5117, 0.0898, 0.4009], ["O", 0.4136, 0.6344, 0.3283], ["Si", 0.0617, 0.0455, 0.7885], ["O", 0.2287, 0.3096, 0.3286], ["Si", 0.9352, 0.6051, 0.1291], ["O", 0.1089, 0.8454, 0.1194], ["Si", 0.4703, 0.0931, 0.7592], ["O", 0.0582, 0.6375, 0.1745], ["O", 0.5218, 0.3523, 0.9807], ["Si", 0.5818, 0.4266, 0.2506], ["O", 0.1042, 0.3854, 0.1634], ["O", 0.6929, 0.2147, 0.9202], ["O", 0.0618, 0.452, 0.3678], ["O", 0.6953, 0.7612, 0.5823], ["O", 0.2324, 0.7278, 0.2549], ["O", 0.164, 0.1859, 0.4906], ["Si", 0.968, 0.3525, 0.1469], ["O", 0.4975, 0.2044, 0.8247], ["O", 0.2108, 0.6136, 0.8823], ["O", 0.7387, 0.6863, 0.9864], ["O", 0.0095, 0.1505, 0.8631], ["O", 0.6728, 0.9262, 0.9771], ["Si", 0.4039, 0.8908, 0.4665], ["Si", 0.065, 0.2207, 0.9726], ["Si", 0.6362, 0.9097, 0.8475], ["O", 0.6503, 0.3154, 0.2626], ["Sm", 0.6714, 0.6896, 0.182], ["O", 0.9854, 0.6451, 0.4469], ["O", 0.3424, 0.48, 0.0216], ["O", 0.48, 0.6033, 0.5389], ["O", 0.3294, 0.8607, 0.9096], ["Si", 0.565, 0.232, 0.9389], ["O", 0.7156, 0.8625, 0.3765], ["Si", 0.4207, 0.3791, 0.0652], ["Si", 0.789, 0.9239, 0.0443], ["Sm", 0.7814, 0.2373, 0.3356], ["O", 0.8638, 0.7212, 0.805], ["O", 0.5385, 0.9896, 0.8104], ["O", 0.9638, 0.2942, 0.026], ["O", 0.8751, 0.4681, 0.4767], ["O", 0.1111, 0.3004, 0.6686], ["Si", 0.8622, 0.7138, 0.9346], ["Si", 0.7895, 0.4241, 0.57], ["O", 0.4978, 0.1205, 0.6305], ["Sm", 0.5872, 0.6239, 0.6765], ["O", 0.9578, 0.2026, 0.5473], ["Si", 0.0826, 0.1928, 0.5942], ["O", 0.3959, 0.9175, 0.335], ["O", 0.9178, 0.8434, 0.5143], ["O", 0.7596, 0.8892, 0.1701], ["O", 0.6944, 0.5031, 0.6034], ["Sm", 0.8139, 0.1088, 0.8579], ["O", 0.7701, 0.0657, 0.3094], ["O", 0.0972, 0.1247, 0.0561], ["O", 0.9221, 0.2845, 0.2462], ["Si", 0.6422, 0.7928, 0.4645], ["Si", 0.5109, 0.5922, 0.4133], ["O", 0.8813, 0.8354, 0.9953], ["O", 0.4017, 0.09, 0.2028], ["Si", 0.4376, 0.112, 0.5117], ["O", 0.3947, 0.6296, 0.7825], ["O", 0.5355, 0.6912, 0.0237], ["O", 0.6455, 0.5255, 0.1905], ["O", 0.0344, 0.8073, 0.3195], ["Si", 0.6206, 0.6723, 0.9221], ["Si", 0.267, 0.5983, 0.7593], ["Sm", 0.0376, 0.9653, 0.0206], ["Si", 0.9991, 0.5164, 0.4675], ["Si", 0.2819, 0.6245, 0.3237], ["Si", 0.3947, 0.1386, 0.0779], ["O", 0.8051, 0.1436, 0.6873], ["O", 0.1593, 0.9921, 0.8678], ["O", 0.9631, 0.9593, 0.7895], ["O", 0.7613, 0.2932, 0.5165], ["Si", 0.0088, 0.7775, 0.4485], ["O", 0.5316, 0.8632, 0.4934], ["O", 0.1225, 0.798, 0.5172], ["Si", 0.2266, 0.7204, 0.5382], ["O", 0.3739, 0.2236, 0.4799], ["O", 0.9468, 0.6293, 0.9941], ["O", 0.613, 0.5699, 0.8444], ["O", 0.3207, 0.058, 0.0009], ["O", 0.8605, 0.0336, 0.0281], ["Si", 0.1061, 0.7584, 0.2172], ["O", 0.2329, 0.4722, 0.7261], ["O", 0.1519, 0.3089, 0.9278], ["O", 0.4655, 0.4067, 0.1864], ["O", 0.2445, 0.5128, 0.2615], ["Sm", 0.1711, 0.4667, 0.9901], ["O", 0.3615, 0.0028, 0.5261], ["O", 0.5826, 0.9693, 0.2387], ["Sm", 0.3677, 0.6936, 0.9487], ["O", 0.2464, 0.3871, 0.5271], ["O", 0.5192, 0.1422, 0.0299], ["O", 0.3444, 0.0517, 0.7823], ["O", 0.102, 0.0854, 0.6702], ["O", 0.6037, 0.7793, 0.8326], ["O", 0.8426, 0.6723, 0.1896], ["O", 0.5492, 0.4713, 0.3749]]}, "structure_after_r2scan": {"lattice_angstrom": [[12.71, -0.02, -0.23], [-0.02, 12.19, -0.26], [-0.23, -0.26, 11.747]], "sites_fractional": [["O", 0.59, 0.6879, 0.3833], ["O", 0.3263, 0.7899, 0.4932], ["O", 0.0747, 0.4889, 0.5904], ["O", 0.881, 0.3676, 0.6864], ["Si", 0.2998, 0.9904, 0.8846], ["Si", 0.6995, 0.9599, 0.2785], ["Si", 0.1698, 0.4116, 0.6361], ["Si", 0.1496, 0.3967, 0.2815], ["O", 0.3489, 0.2759, 0.0834], ["O", 0.2239, 0.6146, 0.4398], ["O", 0.2381, 0.6744, 0.6626], ["Si", 0.472, 0.017, 0.2801], ["O", 0.749, 0.9611, 0.7824], ["O", 0.9186, 0.4649, 0.1037], ["Si", 0.2509, 0.2677, 0.453], ["Sm", 0.8524, 0.8527, 0.6697], ["Si", 0.8643, 0.2437, 0.6255], ["O", 0.5068, 0.0859, 0.3986], ["O", 0.4016, 0.6116, 0.3296], ["Si", 0.0678, 0.0364, 0.779], ["O", 0.2229, 0.2976, 0.3228], ["Si", 0.9327, 0.5967, 0.1133], ["O", 0.1128, 0.8289, 0.1081], ["Si", 0.4704, 0.0906, 0.758], ["O", 0.059, 0.6215, 0.1488], ["O", 0.5099, 0.3635, 0.9809], ["Si", 0.5839, 0.4304, 0.256], ["O", 0.0866, 0.3653, 0.161], ["O", 0.6782, 0.2316, 0.9284], ["O", 0.0638, 0.4363, 0.3712], ["O", 0.6921, 0.7767, 0.5766], ["O", 0.2347, 0.7031, 0.2328], ["O", 0.1606, 0.1815, 0.4852], ["Si", 0.9572, 0.343, 0.1323], ["O", 0.4883, 0.2063, 0.8257], ["O", 0.2029, 0.6249, 0.8918], ["O", 0.7313, 0.7006, 0.9939], ["O", 0.0197, 0.1423, 0.854], ["O", 0.6837, 0.9503, 0.9816], ["Si", 0.3984, 0.8868, 0.4535], ["Si", 0.0678, 0.2156, 0.9696], ["Si", 0.6467, 0.9257, 0.8472], ["O", 0.6428, 0.3155, 0.2631], ["Sm", 0.6847, 0.6925, 0.1959], ["O", 0.9937, 0.632, 0.4463], ["O", 0.34, 0.4896, 0.0312], ["O", 0.4828, 0.6094, 0.5489], ["O", 0.3289, 0.8697, 0.9201], ["Si", 0.5548, 0.2429, 0.9433], ["O", 0.6908, 0.8583, 0.365], ["Si", 0.4169, 0.3902, 0.0695], ["Si", 0.7962, 0.9327, 0.0486], ["Sm", 0.777, 0.2424, 0.3389], ["O", 0.8324, 0.7211, 0.7951], ["O", 0.5492, 0.9994, 0.8086], ["O", 0.952, 0.2691, 0.0111], ["O", 0.8892, 0.4572, 0.4821], ["O", 0.1221, 0.2947, 0.6742], ["Si", 0.8436, 0.7178, 0.9296], ["Si", 0.8113, 0.4249, 0.5827], ["O", 0.4924, 0.1162, 0.6264], ["Sm", 0.6133, 0.6311, 0.6776], ["O", 0.9639, 0.2088, 0.5471], ["Si", 0.085, 0.19, 0.5914], ["O", 0.406, 0.9078, 0.3167], ["O", 0.9252, 0.8325, 0.499], ["O", 0.7642, 0.8972, 0.1747], ["O", 0.7245, 0.5098, 0.6118], ["Sm", 0.8171, 0.1417, 0.8863], ["O", 0.7564, 0.0655, 0.3296], ["O", 0.1018, 0.1238, 0.056], ["O", 0.9035, 0.2869, 0.232], ["Si", 0.6246, 0.7993, 0.4625], ["Si", 0.5028, 0.5908, 0.4178], ["O", 0.8754, 0.8392, 0.9921], ["O", 0.3993, 0.0902, 0.199], ["Si", 0.4303, 0.1082, 0.505], ["O", 0.3866, 0.634, 0.8148], ["O", 0.5387, 0.7143, 0.0379], ["O", 0.65, 0.5246, 0.1991], ["O", 0.0508, 0.7835, 0.3139], ["Si", 0.6128, 0.6932, 0.9307], ["Si", 0.268, 0.6035, 0.7739], ["Sm", 0.0424, 0.9578, 0.0096], ["Si", 0.0074, 0.5061, 0.4725], ["Si", 0.2759, 0.6062, 0.3159], ["Si", 0.3944, 0.1511, 0.0782], ["O", 0.8311, 0.1484, 0.7008], ["O", 0.1701, 0.9951, 0.8551], ["O", 0.9833, 0.9408, 0.7909], ["O", 0.7734, 0.2949, 0.5333], ["Si", 0.0176, 0.7636, 0.4453], ["O", 0.5193, 0.865, 0.498], ["O", 0.124, 0.7874, 0.5253], ["Si", 0.23, 0.7168, 0.5357], ["O", 0.3648, 0.2164, 0.4752], ["O", 0.9262, 0.6305, 0.9789], ["O", 0.6037, 0.5853, 0.8537], ["O", 0.321, 0.0779, 0.99], ["O", 0.8723, 0.037, 0.0405], ["Si", 0.1113, 0.7401, 0.2025], ["O", 0.2364, 0.4747, 0.738], ["O", 0.1394, 0.3154, 0.9363], ["O", 0.4681, 0.4199, 0.1934], ["O", 0.2291, 0.4947, 0.2495], ["Sm", 0.1686, 0.4799, 0.0062], ["O", 0.3545, 0.0009, 0.5087], ["O", 0.5806, 0.977, 0.2242], ["Sm", 0.361, 0.7058, 0.9845], ["O", 0.2454, 0.3801, 0.5313], ["O", 0.5148, 0.1575, 0.0375], ["O", 0.3538, 0.039, 0.773], ["O", 0.0948, 0.0758, 0.6557], ["O", 0.61, 0.7956, 0.8376], ["O", 0.8545, 0.6606, 0.1924], ["O", 0.5556, 0.4748, 0.3859]]}, "run_times": ["r²SCAN and HSE06 on the channel's crystal in our DFT code (4 atoms): 11 s on 16 vCPUs (Intel Xeon).", "melt, quench and vibrations of the glass with PET-MAD, 6 runs (116 atoms): 2,537 to 2,732 s each on 4 vCPUs (AMD EPYC).", "r²SCAN relaxation of the glass in our DFT code, 6 runs (116 atoms): 136 to 487 s each on 16 vCPUs (AMD EPYC, Intel Xeon).", "levels of the glass in our DFT code, once with HSE06 and twice with dielectric-dependent PBE0, 6 runs (116 atoms): 236 to 790 s each on 16 vCPUs (AMD EPYC, Intel Xeon).", "melt and quench of the insulator on the channel with PET-MAD, 10 runs (293 atoms): 911 to 1,542 s each on 16 vCPUs (AMD EPYC, Intel Xeon).", "r²SCAN relaxation of the stack in our DFT code, 10 runs (383 atoms): 429 to 1,152 s each on 16 vCPUs (AMD EPYC, Intel Xeon)."]}